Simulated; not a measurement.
{"formula": "NaAlSi2O6", "space_group": "C2/c", "property": "Seebeck coefficient against doping and temperature", "of": {"carriers": "holes"}, "method": {"name": "Boltzmann equation at a constant relaxation time, on HSE06's bands with spin–orbit coupling, as our own script fitted them to its levels and r²SCAN's", "program": "The DFT code and BoltzTraP2 26.3.1", "known_error": "In our only tests with gaps over 1 eV in r²SCAN, on three oxides and TiCoSb, whose gaps reach 2.2 eV, it fell short of all 14 measured coefficients, typically by a third."}, "notes": ["BoltzTraP2 interpolated the bands from 156 k-points that symmetry leaves distinct, and misses further points near the edges by about 1 meV.", "Each mass is that of one parabolic band with as many holes and the same conductivity or Seebeck coefficient.", "The values without an axis are for grains of all orientations side by side. In so low a symmetry the axes are the conductivity's principal ones, which are found anew at each doping and temperature.", "While one sign of carrier conducts, the coefficient depends on how the relaxation time changes with energy, and not on its length. The second set of values has scattering in proportion to the density of states, which in doped crystals missed measurements by more, nearly always falling short, and sometimes had the wrong sign.", "Doping only moves the Fermi level in the static crystal's bands, which is crude at 10²¹ per cm³. Phonon drag and polarons are left out, and whether the crystal can be so doped or so heated isn't calculated.", "The remaining notes are on the crystal's structure and ground state.", "The gap in r²SCAN is typically 20 to 30% too narrow, by our tests."], "caution": "Some of these results are doubtful; see the notes after them.", "values": {"net_doping_per_cm3": [1e+18, 1e+19, 1e+20, 1e+21], "seebeck_coefficient_microvolt_per_K": {"300 K": [717, 519, 326, 164], "600 K": [838, 639, 442, 251], "900 K": [884, 686, 488, 292]}, "seebeck_coefficient_with_scattering_by_density_of_states_microvolt_per_K": {"300 K": [618, 420, 226, 60], "600 K": [746, 548, 351, 167], "900 K": [823, 624, 427, 237]}, "seebeck_coefficient_by_axis_microvolt_per_K": {"best conducting": {"300 K": [708, 510, 317, 154], "600 K": [825, 627, 429, 239], "900 K": [875, 676, 478, 283]}, "second": {"300 K": [727, 529, 337, 183], "600 K": [848, 650, 452, 260], "900 K": [884, 686, 487, 290]}, "third": {"300 K": [736, 538, 342, 172], "600 K": [861, 663, 465, 275], "900 K": [908, 710, 512, 316]}}, "conductivity_over_relaxation_time_1e18_per_ohm_m_s": {"300 K": [0.0058, 0.058, 0.56, 4.6], "600 K": [0.0035, 0.035, 0.35, 3.3], "900 K": [0.0027, 0.027, 0.27, 2.6]}, "conductivity_over_relaxation_time_by_axis_1e18_per_ohm_m_s": {"best conducting": {"300 K": [0.011, 0.11, 1.0, 8.2], "600 K": [0.006, 0.06, 0.59, 5.4], "900 K": [0.0044, 0.044, 0.44, 4.2]}, "second": {"300 K": [0.0038, 0.038, 0.37, 3.1], "600 K": [0.0026, 0.026, 0.26, 2.4], "900 K": [0.002, 0.02, 0.2, 2.0]}, "third": {"300 K": [0.0028, 0.028, 0.28, 2.4], "600 K": [0.002, 0.02, 0.2, 1.9], "900 K": [0.0017, 0.017, 0.17, 1.7]}}, "fermi_level_below_the_valence_band_top_eV": {"300 K": [-0.15, -0.09, -0.03, 0.04], "600 K": [-0.38, -0.26, -0.14, -0.01], "900 K": [-0.63, -0.45, -0.27, -0.09]}, "conductivity_mass_in_electron_masses": {"300 K": [4.8, 4.9, 5.0, 6.2], "600 K": [8.0, 8.0, 8.0, 8.6], "900 K": [10, 10, 10, 11]}, "seebeck_mass_in_electron_masses": {"300 K": [5.6, 5.7, 5.8, 7.0], "600 K": [7.2, 7.2, 7.2, 7.4], "900 K": [6.9, 6.9, 6.9, 6.8]}, "highest_power_factor_over_relaxation_time_1e10_W_per_m_K2_s": {"300 K": 12, "600 K": 21, "900 K": 22}, "doping_at_that_power_factor_per_cm3": {"300 K": 1e+21, "600 K": 1e+21, "900 K": 1e+21}, "seebeck_coefficient_at_that_power_factor_microvolt_per_K": {"300 K": 164, "600 K": 251, "900 K": 292}, "gap_of_these_bands_eV": 7.43}, "structure": {"cell": {"a": 9.431, "b": 8.562, "c": 5.228, "beta": 107.63}, "sites": [["Na", "4e", 0, 0.1995, 0.25], ["Al", "4e", 0, 0.5936, 0.25], ["Si", "8f", 0.2093, 0.0936, 0.7716], ["O", "8f", 0.1092, 0.4237, 0.1284], ["O", "8f", 0.1385, 0.2635, 0.7055], ["O", "8f", 0.1463, 0.0075, 0.9935]], "relaxed_in": "r²SCAN", "starting_structure": "a measured one from the Crystallography Open Database"}, "ground_state": {"method": "r²SCAN", "program": "dft", "energy_above_hull_meV_per_atom": 0, "magnetic_order": "none"}, "notes_on_the_results": {"notes": ["The bands are r²SCAN's, corrected by a fit to HSE06's own levels at 40 k-points. Near the edges the fit misses a point that is left out of it by about 2 meV, on average.", "The bands have a gap of 7.43 eV, against a gap of 6.35 eV in r²SCAN with spin–orbit coupling.", "Within 0.3 eV of their top, the valence bands have maxima at Γ (one valley), at the zone-boundary point k = (1, 0, 0) (one valley, 0.09 eV lower), at the zone-boundary point k = (0, 0, 0.5) (one valley, 0.12 eV lower), at a point near k = (0.38, 0.02, 0.04) (2 valleys, 0.17 eV lower) and further off at other points. Here k is in the reciprocal axes of the conventional cell. Valleys with a barrier of under 15 meV between them count as one.", "The highest power factor is sought among the dopings of 10¹⁷ to 10²¹ per cm³ that give the coefficient the carriers' own sign, and leave the Fermi level within 0.5 eV of the gap. At 300, 600 and 900 K it is still rising at one of those limits.", "The remaining notes are on the crystal's structure and ground state.", "Learned potentials relaxed some other structures of this formula and put them higher, and DFT didn't calculate them, so one may still be lower."]}, "run_times": {"this_property": ["r²SCAN+SOC single point with band energies, 4 runs (20 atoms, 48 k-points): from 10 s (bands at 8 k-points) to 30 s (bands at 78 k-points) on 16 vCPUs (AMD EPYC), summing to 85 s.", "Gaussian-process model of a hybrid's correction to the bands, 3 runs: 1 to 2 s each on 4 vCPUs (AMD EPYC), summing to 5 s.", "HSE06+SOC single point with band energies, 2 runs (20 atoms, 18 k-points, light settings): 68 s (bands at 14 k-points) and 1.7 min (bands at 18 k-points) on 16 vCPUs (AMD EPYC).", "BoltzTraP2, band interpolation and Boltzmann transport (20 atoms, 11 bands, 156 irreducible k-points): 7 s on 4 vCPUs (AMD EPYC).", "BoltzTraP2, band interpolation and search for valleys (20 atoms, 11 bands, 156 irreducible k-points): 3 s on 4 vCPUs (AMD EPYC).", "Together these used 69 vCPU-minutes."]}}